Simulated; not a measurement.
{"kind": "the pinning of a ferroelectric domain wall by a point defect", "material": "HfO₂", "phase": "the polar orthorhombic phase (Pca2₁), with its long axis a, its polar and spacer layers of oxygen stacked along b, and its polar axis c. Its non-polar parent is taken as the cubic fluorite", "condition": "on its own relaxed lattice", "wall": "180° wall on (010), with the tetragonal pattern reversed and the polar layers in register, which is locally Pbca", "domains": "B is A under the operation (a,b,−c) about a cation's site of the cubic fluorite. The tetragonal pattern is the oxygen columns' alternating shift along a.", "route": "As the wall moves, the threefold oxygens pass through the cations' plane, into the next tetrahedron along c. A layer that is half switched shears towards the monoclinic phase, and isn't counted as a form of this wall.", "defect": "a vacancy of O, with a charge of +2", "site": "at (0.25, 0.25, 0.25) of the non-polar parent's cell. The oxygen's site has 4 cation neighbours in A and 4 in B", "method": "Plane-wave PAW DFT at 0 K, with no applied field and no zero-point energy, in our DFT code, whose builds are named with the runs below. The main method is r²SCAN+rVV10, on whose forces the structures were relaxed. The periodic cell has 168 sites and two walls, and is 35 Å long. Its vectors are held at the clean cell's, midway through a step. The defect repeats every 7.3 Å along the wall, one to 53 Å², and every energy is for that area. A uniform background balances its charge, with no correction. Its images make a charged sheet, whose field can attract a wall that is more polarisable than a domain. One wall was put at 4 places, 5.0 Å apart. At each, the defect began on its own site, wherever the switching had carried that, and its diffusion wasn't searched. Deep in a domain the defect lies 10.0 Å or more from either wall. Each time DFT relaxed it, the learned potential PET-MAD then relaxed 11 shaken copies, and DFT tried the lowest other forms that it found, and those from the wall's other places, if any. PET-MAD also relaxed up to 20 starts each time with one nearby oxygen moved by about 1 Å. DFT tried up to three low forms from those, and any like forms from the other places, short of a hop, which lowered none of the structures. A wall's stated distance leaves out any slide or lean of under a fifth of a step. At its lowest place, the host's moves and any empty site count from a clean cell whose wall lies only about there, which can shift them by 0.1 Å or more. A climbing elastic band joins each place to the next. It began on the clean wall's path, and on another too where PET-MAD found a lower one from other orders of the moving rows. The values in r²SCAN, PBEsol, LDA and HSE06 are single points on the main method's structures, stretched to each one's own lattice, which tend to agree better than separate relaxations would. Our DFT code's energies are on a shifted 2×2×1 k-mesh, at a cutoff of 540 eV (510 in HSE06). Its search for lower electronic states was on for each of those points, which were closed shells, without spin.", "numerical_checks": "For 55 cases in AlN, GaN and ZnO, a cell of 1.5 or 2 times the area, with longer columns, changed 54 bindings by 0.012 eV on average (7% of their mean size, and 0.15 eV at most, though some under 0.04 eV rose by half or more), and one by 0.22 eV, or 46% (GaN's N vacancy with a charge of +3, which took another form in the wider cell). But the barrier through the defect, less the clean wall's, fell in 46 of the 47 that have one, on average by about 100% of its mean size, and in nine enough to change its sign. For three defects in PbTiO₃, at 2.25 times the area, those two changes were 27% and 87%. For six at HfO₂'s Pbca wall, at twice the area, they were 7% and 104%, and for a charged vacancy the second changed sign. At another of HfO₂'s (010) walls three bindings fell by 8 to 38%, most for a charged vacancy that had held the wall partway through a step. So barriers, and such bindings, hold only for the cell that is named. Other walls of fluorites, and the niobates, hadn't been compared so. In 16 cases VASP's bindings on the same structures differed by 4% on average. Three times as many shaken copies changed none of 15 defects in AlN, HfO₂ and PbTiO₃ by over 1 meV, but shakes can miss a lower form altogether. Only fluorites can have had such starts, and the method says if they did. ", "series": ["The 180° wall on (010), with the tetragonal pattern reversed and the polar layers in register, which is locally Pbca, moving so that the threefold oxygens pass through the cations' plane, into the next tetrahedron along c, in HfO₂, on its own relaxed lattice, with a defect at (0.25, 0.25, 0.25) of the non-polar parent's cell, in a supercell of 168 sites, changing the defect", "The 180° wall on (010), with the tetragonal pattern reversed and the polar layers in register, which is locally Pbca, moving so that the threefold oxygens pass through the cations' plane, into the next tetrahedron along c, in HfO₂, with a vacancy of O, with a charge of +2, at (0.25, 0.25, 0.25) of the non-polar parent's cell, changing the biaxial strain", "The 180° wall on (010), with the tetragonal pattern reversed and the polar layers in register, which is locally Pbca, moving so that the threefold oxygens pass through the cations' plane, into the next tetrahedron along c, with a vacancy of O, with a charge of +2, at (0.25, 0.25, 0.25) of the non-polar parent's cell, in a supercell of 168 sites, changing the crystal"], "lab_check": "No measured wall energy, barrier or binding energy was found for HfO₂ or ZrO₂, so these values are unchecked. Of the first twelve 180° walls calculated in Hf₀.₅Zr₀.₅O₂, the main method's lowest is the one that is locally Pbca, which is the one that has been imaged (PMC8814215). That is a weak test, since earlier calculations agree. A preprint's line scans find more La at two of HfO₂'s walls than in the domains (arXiv:2603.15041), and our mark, set beforehand, was that La paired with a vacancy binds by over 0.05 eV at more than half of the walls. It does so at four of the six that were calculated, one of them by only 0.07 eV, and the other two give no binding, since the vacancy hops. That too is weak, as it tests only a sign, and our rule for telling a hop was settled after those runs.", "frame": "The wall lies in the xy plane, with the domain A above it and B below, and a step moves it upwards, so that B grows. From the non-polar parent, A's cations are shifted against its anions towards +x, and B's towards −x, and at a 90° wall both towards +z as well. A row is a line of atoms along x.", "meanings": "The binding energy is how far the lowest of the wall's places lies below the defect deep in the domain that it prefers. It's about zero or negative for a defect that repels the wall. It's counted from the named site, and another may be far lower even in a domain. The highest climb is the largest rise from any place to a later one as the wall passes, where steps beyond those calculated are taken to have the clean barrier.", "binding_energy_eV": {"r²SCAN+rVV10": -0.004, "r²SCAN": -0.003, "PBEsol": -0.003, "LDA": -0.005, "HSE06": -0.002}, "energy_deep_in_B_less_that_deep_in_A_eV": {"r²SCAN+rVV10": 0.0, "r²SCAN": 0.001, "PBEsol": 0.0, "LDA": -0.001, "HSE06": 0.001}, "clean_wall's_barrier_eV": {"r²SCAN+rVV10": 0.826, "r²SCAN": 0.856, "PBEsol": 0.806, "LDA": 0.84, "HSE06": 0.93}, "barrier_of_the_step_through_the_defect_upwards_and_downwards_eV": {"r²SCAN+rVV10": [1.305, 1.331], "r²SCAN": [1.347, 1.376], "PBEsol": [1.212, 1.257], "LDA": [1.215, 1.275], "HSE06": [1.421, 1.465]}, "highest_climb_to_pass_the_defect_upwards_and_downwards_eV": {"r²SCAN+rVV10": [1.396, 1.396], "r²SCAN": [1.441, 1.44], "PBEsol": [1.318, 1.318], "LDA": [1.339, 1.34], "HSE06": [1.532, 1.532]}, "agreement": "Every method puts the defect's binding energy to the wall within 0.02 of zero. The methods agree on the sign of the barrier of the step through the defect, as the mean of its two directions, less the clean wall's, and span 21% of the largest value. The methods agree on the sign of the highest climb to pass the defect, in the harder direction, less the clean wall's barrier, and span 17% of the largest value.", "as_the_wall_passes": {"states": ["defect deep in A", "wall 5.0 Å below the defect", "top of band 1", "wall 0.0 Å below the defect", "top of band 2", "wall 5.0 Å above the defect", "top of band 3", "wall 10.0 Å above the defect", "defect deep in B"], "energies_eV": {"r²SCAN+rVV10": [0.0, 0.058, 1.2, 0.091, 1.396, 0.065, 1.042, 0.004, 0.0], "r²SCAN": [0.0, 0.062, 1.239, 0.094, 1.441, 0.065, 1.08, 0.003, 0.001], "PBEsol": [0.0, 0.062, 1.138, 0.106, 1.318, 0.061, 1.021, 0.003, 0.0], "LDA": [0.0, 0.066, 1.164, 0.125, 1.339, 0.064, 1.059, 0.004, -0.001], "HSE06": [0.0, 0.07, 1.339, 0.111, 1.532, 0.068, 1.162, 0.002, 0.001]}}, "in_r²SCAN+rVV10": {"clean_wall_energy_mJ_per_m2": -39, "single_domain": {"lattice_Å": {"a": 5.231, "b": 5.018, "c": 5.043}, "change_of_polarisation_as_the_wall_passes_by_Berry_phases_µC_per_cm2": 136.1}, "deep_in_A": {"a vacancy of O": {"distances_of_the_nearest_counter_ions_from_the_empty_site_Å": [2.13, 2.34, 2.44, 2.59]}, "furthest_move_of_a_host_atom": "Hf, by 0.44 Å"}, "deep_in_B": {"a vacancy of O": {"distances_of_the_nearest_counter_ions_from_the_empty_site_Å": [2.12, 2.34, 2.44, 2.59]}, "furthest_move_of_a_host_atom": "Hf, by 0.44 Å"}, "at_the_lowest_of_the_wall's_places": {"a vacancy of O": {"distances_of_the_nearest_counter_ions_from_the_empty_site_Å": [2.13, 2.34, 2.44, 2.59]}, "furthest_move_of_a_host_atom": "Hf, by 0.45 Å"}}, "from_the_last_filled_level_to_the_first_empty_one_on_the_k-mesh_deep_in_A_deep_in_B_and_at_the_lowest_place_eV": {"about": "The charged sheet bends the bands across this cell, which can narrow these by 1 eV or more, and in a squat cell its images can widen them. So they're neither the crystal's gap nor a lone defect's level.", "r²SCAN+rVV10": [3.5, 3.49, 3.47], "HSE06": [4.47, 4.46, 4.45], "with_the_walls_and_no_defect": {"r²SCAN+rVV10": 5.1, "HSE06": 6.25}}, "structure_in_r²SCAN+rVV10": {"about": "The atoms within 3.9 Å of the defect at the lowest of the wall's places, in Å from it.", "atoms": ["Hf -1.162 1.409 1.090", "O -2.130 -0.229 0.014", "Hf -1.215 -1.316 -1.506", "O 0.547 -0.525 -2.234", "O 2.405 -0.170 -0.084", "O 0.090 -2.399 -0.276", "Hf 1.450 -1.637 1.075", "O 0.111 2.518 -0.423", "O 0.448 -0.587 2.451", "Hf 1.544 1.274 -1.643", "O 0.663 1.917 1.910", "O -2.031 0.431 -2.447", "O -1.972 0.505 2.675", "O -2.425 2.356 -0.339", "O -1.933 -2.148 2.019", "O 2.667 2.430 -0.360", "O -2.376 -2.802 -0.360", "O 0.430 1.978 -3.131"]}, "run_times": ["r²SCAN+rVV10 relaxation of the unit cell in our DFT code, with starts or steps proposed by the learned potential PET-MAD, and its Berry phases (12 atoms): 73 s on 8 vCPUs (AMD EPYC).", "r²SCAN+rVV10 relaxations and elastic bands of a clean wall in our DFT code, with starts or steps proposed by the learned potential PET-MAD (84 atoms): 2,595 s on 8 vCPUs (AMD EPYC).", "r²SCAN+rVV10 single points in our DFT code, with a search for lower electronic states, 2 runs (84 to 168 atoms): 558 to 1,245 s each on 8 vCPUs (AMD EPYC).", "r²SCAN+rVV10 relaxations and elastic bands of the clean wall in the defect's cell, in our DFT code, with starts or steps proposed by the learned potential PET-MAD (168 atoms): 2,444 s on 16 vCPUs (AMD EPYC).", "r²SCAN+rVV10 relaxations of the defect with the wall at one place, in our DFT code, with starts or steps proposed by the learned potential PET-MAD, 6 runs (167 atoms): 408 to 718 s each on 8 vCPUs (AMD EPYC).", "r²SCAN+rVV10 relaxations in our DFT code, where the defect's forms at the wall's places differed, from each other's: 5 s on 8 vCPUs (AMD EPYC).", "a search by the learned potential PET-MAD for forms of the defect with one anion moved far, and r²SCAN+rVV10 relaxations in our DFT code of any low ones, 6 runs: 149 to 282 s each on 16 vCPUs (AMD EPYC, Intel Xeon).", "r²SCAN+rVV10 elastic bands of one step of the wall, in our DFT code, with starts or steps proposed by the learned potential PET-MAD, 3 runs (167 atoms): 1,783 to 1,907 s each on 8 vCPUs (AMD EPYC).", "r²SCAN relaxation of the unit cell in our DFT code, with starts or steps proposed by the learned potential PET-MAD, and its Berry phases (12 atoms): 61 s on 8 vCPUs (AMD EPYC).", "r²SCAN single points in our DFT code, with a search for lower electronic states (168 atoms): 1,211 s on 8 vCPUs (AMD EPYC).", "PBEsol relaxation of the unit cell in our DFT code, with starts or steps proposed by the learned potential PET-MAD, and its Berry phases (12 atoms): 63 s on 8 vCPUs (AMD EPYC).", "PBEsol single points in our DFT code, with a search for lower electronic states, 2 runs (167 to 168 atoms): 417 to 587 s each on 8 vCPUs (AMD EPYC).", "LDA relaxation of the unit cell in our DFT code, with starts or steps proposed by the learned potential PET-MAD, and its Berry phases (12 atoms): 55 s on 8 vCPUs (AMD EPYC).", "LDA single points in our DFT code, with a search for lower electronic states, 2 runs (167 to 168 atoms): 275 to 506 s each on 8 vCPUs (AMD EPYC).", "HSE06 relaxation of the unit cell in our DFT code, with starts or steps proposed by the learned potential PET-MAD (12 atoms): 63 s on 8 vCPUs (AMD EPYC).", "HSE06 single points in our DFT code, with a search for lower electronic states, 2 runs (167 to 168 atoms): 107 to 178 s each on one H200.", "r²SCAN+rVV10 single points in our DFT code, with a search for lower electronic states (167 atoms): 1,949 s on 16 vCPUs (AMD EPYC).", "r²SCAN single points in our DFT code, with a search for lower electronic states (167 atoms): 1,205 s on 16 vCPUs (AMD EPYC)."]}